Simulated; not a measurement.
{"formula": "Ca5AuGa4", "space_group": "P4/mmm", "property": "electric field gradients and quadrupole couplings", "method": {"name": "r²SCAN", "program": "dft", "known_error": "These runs use's own PAW data, which differ from the ground state's."}, "notes": ["The gradients are for atoms at rest. Vzz is the tensor's principal value of largest size. A coupling is the size of eQVzz/h, for the isotope's tabulated quadrupole moment Q (Stone, IAEA, INDC(NDS)-0833, 2021). A site's number counts its element's sites in the structure's order.", "Spin–orbit coupling is left out, which can move the gradients at and beside Au. In our tests it moved some heavy elements' by next to nothing, and Bi's in Bi₂Se₃ by over half."], "caution": "Some of these results are doubtful; see the notes after them.", "structure": {"cell": {"a": 3.643, "c": 18.163}, "sites": [["Ca", "1a", 0, 0, 0], ["Ca", "2g", 0, 0, 0.2003], ["Ca", "2g", 0, 0, 0.4018], ["Au", "1d", 0.5, 0.5, 0.5], ["Ga", "2h", 0.5, 0.5, 0.1024], ["Ga", "2h", 0.5, 0.5, 0.2987]], "relaxed_in": "r²SCAN", "starting_structure": "a calculated one from the Alexandria database"}, "values": {"sites": {"Ca1": {"Vzz_1e21_V_per_m2": -0.24, "asymmetry": 0.0, "isotope": "43Ca", "quadrupole_coupling_size_MHz": 0.241, "highest_NQR_line_MHz": 0.052}, "Ca2": {"Vzz_1e21_V_per_m2": 0.26, "asymmetry": 0.0, "isotope": "43Ca", "quadrupole_coupling_size_MHz": 0.252, "highest_NQR_line_MHz": 0.054}, "Ca3": {"Vzz_1e21_V_per_m2": -0.27, "asymmetry": 0.0, "isotope": "43Ca", "quadrupole_coupling_size_MHz": 0.262, "highest_NQR_line_MHz": 0.056}, "Au": {"Vzz_1e21_V_per_m2": -3.99, "asymmetry": 0.0, "Vzz_axis": "along c", "isotope": "197Au", "quadrupole_coupling_size_MHz": 52.7, "highest_NQR_line_MHz": 26.4}, "Ga1": {"Vzz_1e21_V_per_m2": null}, "Ga2": {"Vzz_1e21_V_per_m2": -0.09, "asymmetry": 0.0, "isotope": "69Ga", "quadrupole_coupling_size_MHz": 0.358, "highest_NQR_line_MHz": 0.179}}}, "ground_state": {"method": "r²SCAN", "program": "dft", "energy_above_hull_meV_per_atom": 54, "magnetic_order": "none"}, "notes_on_the_results": {"notes": ["In 10²¹ V/m², Vzz comes out as +0.06 (asymmetry 0.00) at Ga1. That isn't given as a value, since it changes much with the k-points.", "At Au, a coarser mesh of k-points changes the gradient by 12%.", "By Löwdin's projections in the DFT code, Au's d orbitals hold 9.70 electrons, and dxy + dx²−y² − (dxz + dyz)/2 − dz² is 0.00, with z along the axis of Vzz. These counts move charge from anions to cations, so they compare only between sites with like neighbours, and to about 0.03 electron. A positive imbalance makes Vzz more positive, but uneven p orbitals, which aren't counted, often outweigh it.", "The gradient at Au is less sure than the known error says. Those of linear gold(I) were 11 to 38% too small, and those of square-planar gold(III) up to 1.9 mm/s off, most of all where the measured one is near zero.", "At Ca1, Ca2, Ca3 and Ga2, a coarser mesh of k-points may change the gradient by up to a quarter, or by 0.04 × 10²¹ V/m² where it is small."]}, "run_times": {"this_property": ["r²SCAN single point with electric field gradients (10 atoms, 1,734 k-points): 63 s on 4 vCPUs (Intel Xeon).", "r²SCAN single point with electric field gradients on a coarser k-mesh as a check (10 atoms, 784 k-points): 48 s on 4 vCPUs (Intel Xeon).", "r²SCAN single point (10 atoms, 392 k-points): 38 s on 4 vCPUs (AMD EPYC).", "Together these used 9.9 vCPU-minutes."]}}